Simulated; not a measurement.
{"formula": "Sr2Ni(BO3)2", "space_group": "C2/m", "property": "lattice thermal conductivity", "of": {"temperature_K": 600}, "method": {"name": "the phonons' Boltzmann equation with three-phonon, four-phonon and isotope scattering but none by spins, and wave-like tunnelling between branches, on forces from r²SCAN+U", "program": "The DFT code, phono3py 4.13 and FourPhonon 1.3, with our own scripts for the force constants", "known_error": "In our test of r²SCAN near 300 K on 7 crystals with such strongly damped phonons, it was typically a factor of 1.4 from the measured value, and mostly too low. None of those was a metal or a magnet, or held hydrogen."}, "notes": ["The crystal is taken as perfectly ordered, and any mixing of its elements on one kind of site, as in a solid solution, would usually lower the conductivity, and greatly if their masses differ widely.", "The conductivity is a mean over directions, for the perfect lattice as it is at 0 K, whether or not that survives to this temperature.", "The force constants were fitted to the forces in 64 randomly displaced supercells, with Born charges found by perturbation theory with PBEsol+U, on the crystal as relaxed in that, with a U of 6.2 eV on Ni.", "The strongest bonds set the cubic forces' share, which says little of a loosely held atom.", "The carriers' medians are weighted by the heat that each mode carries, and that of the free path needn't be the product of the other two. These medians follow whichever modes still carry the heat, so more scattering can raise them.", "Branches are counted from the lowest at each wavevector.", "The phonons' mesh has 810 wavevectors, and a listed mode's share of the heat is that of all its equivalent wavevectors together. The modes nearest Γ also stand for the longer waves that the mesh misses, so their shares, and those of the lowest frequencies, depend on the mesh.", "Tunnelling between branches is in the conductivity, and is left out of the shares of the heat and of the medians.", "An element's sites are numbered in the order in which the structure lists them.", "The heat capacity and the diffusivity too are the vibrations' alone.", "Wavevectors q are in the reciprocal axes of the conventional cell.", "The remaining notes are on the crystal's structure and ground state.", "In our tests on oxides of divalent Mn or Ni, the gap in r²SCAN with a U was mostly too narrow, by up to 1.8 eV.", "r²SCAN+U can choose the wrong magnetic order, or give one to a crystal that really has none."], "caution": "Some of these results are doubtful; see the notes after them.", "structure": {"cell": {"a": 9.036, "b": 5.121, "c": 6.069, "beta": 118.04}, "sites": [["Sr", "4i", 0.2084, 0, 0.6859], ["Ni", "2a", 0, 0, 0], ["B", "4i", 0.4388, 0, 0.2348], ["O", "4i", 0.2706, 0, 0.1617], ["O", "8j", 0.0267, 0.2681, 0.271]], "relaxed_in": "r²SCAN+U (U = 2.4 eV on Ni)", "starting_structure": "a calculated one from the Open Quantum Materials Database"}, "values": {"conductivity_W_per_m_K": 2.1, "conductivity_by_axis_W_per_m_K": {"a": 2.2, "b": 2.3, "c": 1.9}, "principal_conductivities_W_per_m_K": [1.8, 2.2, 2.3], "isotopically_pure_conductivity_W_per_m_K": 2.2, "conductivity_in_100_nm_grains_W_per_m_K": 1.9, "conductivity_by_axis_within_one_100_nm_grain_W_per_m_K": {"a": 2.0, "b": 2.1, "c": 1.7}, "frequency_below_which_heat_is_carried_in_100_nm_grains_cm-1": {"50%": 78, "90%": 282}, "percent_of_heat_by_the_lowest_three_branches_in_100_nm_grains": 66, "lattice_thermal_diffusivity_mm2_per_s": 0.67, "isochoric_heat_capacity_MJ_per_m3_K": 3.2, "heat_carriers": {"median_free_path_nm": 6.7, "median_speed_km_per_s": 3.0, "median_lifetime_ps": 2.1, "percent_of_heat_capacity_that_carries_half_the_heat": 0.94}, "frequency_below_which_heat_is_carried_cm-1": {"50%": 73, "90%": 265}, "percent_of_heat_by_frequency_cm-1": {"0 to 50": 27, "50 to 100": 39, "100 to 150": 11, "150 to 200": 7, "200 to 250": 4, "250 to 300": 3, "300 to 350": 2, "350 to 400": 1, "over 400": 5}, "percent_of_heat_by_branch": {"1": 27, "2": 21, "3": 22, "4": 3, "5": 3, "6": 3, "7 to 33": 21}, "modes_that_carry_the_most_heat": [{"branch": 3, "at": "q = (0, 1/9, 0)", "equivalent_wavevectors": 2, "frequency_cm-1": 56, "speed_km_per_s": 7.4, "lifetime_ps": 5.9, "percent_of_heat": 3.0}, {"branch": 3, "at": "q = (0, 1/9, 1/9)", "equivalent_wavevectors": 4, "frequency_cm-1": 61, "speed_km_per_s": 6.6, "lifetime_ps": 4.2, "percent_of_heat": 2.8}, {"branch": 3, "at": "q = (0, 0, 1/9)", "equivalent_wavevectors": 2, "frequency_cm-1": 38, "speed_km_per_s": 5.3, "lifetime_ps": 12, "percent_of_heat": 2.7}, {"branch": 2, "at": "q = (0, 0, 1/9)", "equivalent_wavevectors": 2, "frequency_cm-1": 20, "speed_km_per_s": 2.9, "lifetime_ps": 27, "percent_of_heat": 1.9}, {"branch": 1, "at": "q = (1/5, 1/9, −1/9)", "equivalent_wavevectors": 4, "frequency_cm-1": 30, "speed_km_per_s": 3.3, "lifetime_ps": 11, "percent_of_heat": 1.8}, {"branch": 2, "at": "q = (0, 1/9, 1/9)", "equivalent_wavevectors": 4, "frequency_cm-1": 37, "speed_km_per_s": 3.7, "lifetime_ps": 8.9, "percent_of_heat": 1.8}, {"branch": 1, "at": "q = (1/5, 0, 0)", "equivalent_wavevectors": 2, "frequency_cm-1": 27, "speed_km_per_s": 3.5, "lifetime_ps": 16, "percent_of_heat": 1.8}, {"branch": 3, "at": "q = (1/5, 1/9, 0)", "equivalent_wavevectors": 4, "frequency_cm-1": 77, "speed_km_per_s": 6.7, "lifetime_ps": 2.3, "percent_of_heat": 1.6}], "heat_capacity_weighted_anharmonic_linewidth_percent_of_frequency": 4.8, "cubic_forces_at_classical_thermal_displacements_percent_of_harmonic": 20, "four_phonon_percent_of_heat_carrying_phonons_scattering": 14, "tunnelling_percent_of_conductivity": 21}, "ground_state": {"method": "r²SCAN+U", "program": "dft", "energy_above_hull_meV_per_atom": 1, "magnetic_order": "antiferromagnetic"}, "notes_on_the_results": {"notes": ["The direction of the lowest principal value lies along the normal to a and b.", "The forces are those of the antiferromagnetic state that was calculated, at 0 K. Its spins then have less symmetry than the crystal, so the fit averages the force constants over their domains, and misses the harmonic forces by 0.6%. Heat that the spins carry is left out, and so is their scattering of phonons. That scattering would lower the lattice's part, above all where the spins are disordered. In our test at 300 K, MnF₂, MnO and MnTe, and NiO and Fe₂O₃ with a U, came out at 0.7 to 1.4 times their measured conductivities, but Cr₂O₃ at 3.4 times.", "The conductivity would be 15% higher without four-phonon scattering, and unchanged in the relaxation-time approximation.", "Our own correction for the longest sound waves, which phono3py's mesh samples poorly, gives 10% of the conductivity.", "The grains' walls are taken to scatter every phonon. The conductivity in grains includes 0.45 W/(m K) of tunnelling, which was calculated again with the walls' scattering added to the modes' widths. The values by axis within one grain include tunnelling.", "Tunnelling isn't calculated again for the mean values without four-phonon scattering and with one isotope of each element, but is held at 0.45 W/(m K).", "By the fitted force constants, the lowest optical mode at Γ is 110 cm⁻¹, moving the atoms mostly along b, with 60% of its kinetic energy on Sr and 37% on O (35% on O2); and the lowest mode of the waves that double the cell, at q = (0, 0, 1/2), is 65 cm⁻¹, with 44% of its kinetic energy on Sr, 30% on O (17% on O1 and 14% on O2) and 20% on Ni. A mode can be low because its atoms are heavy, so these shares needn't show which atom is held most loosely.", "At 600 K its phonons are strongly damped. Heat then also shifts their frequencies, which is left out, and can change the value by a third or more.", "A separate calculation of its harmonic spectrum, by frozen waves, found no imaginary mode at its own wavevectors."]}, "run_times": {"this_property": ["Drawing of randomly displaced supercells: 2 s on 4 vCPUs (AMD EPYC).", "r²SCAN+U single point, 68 runs (spin-polarised): from 12 s (88 atoms, 4 k-points) to 52 s (110 atoms, 2×2×2 k-mesh) on 16 vCPUs (AMD EPYC), summing to 25 min.", "PBEsol+U single point, 2 runs (22 atoms, spin-polarised): 6 s (48 k-points) and 17 s (160 k-points) on 16 vCPUs (AMD EPYC).", "PBEsol+U relaxation (22 atoms, 48 k-points, spin-polarised, 7 steps): 17 s on 16 vCPUs (AMD EPYC).", "PBEsol+U single point with band energies, 3 runs (22 atoms, 160 k-points, spin-polarised): from 20 s (bands at 44 k-points) to 37 s (bands at 145 k-points) on 16 vCPUs (AMD EPYC), summing to 79 s.", "PBEsol+U DFPT permittivity and Born charges with their ground state (22 atoms, 48 k-points, further k-points of its own for the field's response, spin-polarised): 40 s on 16 vCPUs (AMD EPYC).", "phono3py and FourPhonon, phonon Boltzmann transport with three-phonon scattering and randomly sampled four-phonon processes, after a fit of force constants to given forces (11 atoms, 810 three-phonon q-points): 9.9 min on 16 vCPUs (AMD EPYC).", "Together these used 10 vCPU-hours."]}}